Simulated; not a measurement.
{"formula": "La3BeScS7", "space_group": "P6_3", "property": "refractive index and optical absorption", "method": {"name": "r²SCAN by independent particles, moved to HSE06's gap, without excitons, local fields, phonons or spin–orbit coupling", "program": "dft", "known_error": "In our tests on 54 crystals with direct gaps over 1.2 eV, it missed the refractive index measured below the gap by 3% on average, while Abbe numbers were about a quarter too high, and absorption near the edge was often only half the measured."}, "notes": ["r²SCAN misplaces the f levels of La, so the transitions from or to them are unreliable.", "The onsets share the error of HSE06's gap. In our tests on 150 semiconductors to which it gave 1 to 4 eV, HSE06 missed the measured gap by 0.3 eV on average, and was up to about 1 eV too narrow in ionic ones.", "The remaining notes are on the crystal's structure and ground state.", "The gap in r²SCAN is typically 20 to 30% too narrow, by our tests."], "caution": "Some of these results are doubtful; see the notes after them.", "values": {"refractive_index_at_long_wavelengths": 2.5, "electronic_permittivity": 6.26, "refractive_index_at_589_nm": 2.72, "refractive_index_at_589_nm_by_polarisation": {"across c": 2.7, "along c": 2.74}, "birefringence_at_long_wavelengths": 0.004, "birefringence_at_589_nm": 0.043, "abbe_number": null, "onset_of_direct_absorption_at_1_per_μm_eV": 2.02, "onset_above_band_gap_eV": 0.06, "onset_of_direct_absorption_at_10_per_μm_eV": 3.5, "direct_absorption_at_589_nm_per_μm": 1.8, "efficiency_of_an_ideal_solar_cell_0.5_μm_thick_by_direct_absorption_percent": 19.2}, "structure": {"cell": {"a": 10.244, "c": 6.107}, "sites": [["La", "6c", 0.1398, 0.3942, 0], ["Be", "2b", "1/3", "2/3", 0.4121], ["Sc", "2a", 0, 0, 0.2916], ["S", "2b", "1/3", "2/3", 0.7605], ["S", "6c", 0.082, 0.2292, 0.5438], ["S", "6c", 0.1141, 0.5938, 0.2819]], "relaxed_in": "r²SCAN", "starting_structure": "a calculated one from the Materials Project"}, "ground_state": {"method": "r²SCAN", "program": "dft", "energy_above_hull_meV_per_atom": 59, "magnetic_order": "none"}, "notes_on_the_results": {"notes": ["Every transition is moved up by 0.63 eV, which makes the least direct gap 1.98 eV, as in HSE06. The band gap in HSE06 is 1.96 eV, and without phonons nothing is absorbed between the two.", "The transition across r²SCAN's least direct gap, at Γ, is weak: its Kane energy 2|p|²/m is 0.43 eV, as a mean over polarisations (0.36 across c and 0.58 along c). That is summed over the 3 transitions within about 0.03 eV of the lowest. The first transition at that point whose mean Kane energy is 1 eV or more lies 2.24 eV higher.", "The polarisations' onsets lie close together: their spread, from where one reaches 1 per μm to where all do, is 0.05 eV.", "Up to 9 eV, the mean ε₂, smoothed, has peaks of 1.1 at 2.8 eV and 8.3 at 5.6 eV.", "Light of 589 nm lies above the direct gap, so the index there is the real part of a complex one, which we haven't tested and which can change fast with the wavelength. The mean index rises by 0.1060 from 656 to 486 nm, for an Abbe number of 16.2, which doesn't count, since the crystal absorbs at or near those wavelengths.", "Sunlight (AM1.5G) offers 15.6 mA/cm² above the band gap of 1.96 eV, of which a film 500 nm thick on a mirror, with no reflection at its front, absorbs 12.6. With only the radiative loss of a perfect absorber with that gap, a film's efficiency would be 19.2%."]}, "run_times": {"this_property": ["HSE06 single point with band energies (24 atoms, 45 k-points, bands at 2 k-points): 73 s on 32 vCPUs (Intel Xeon).", "r²SCAN single point with independent-particle optics, 2 runs (24 atoms, 45 k-points): 61 s (1 k-point for the optics, 117 empty bands) and 21 min (185 empty bands) on 4 vCPUs (AMD EPYC).", "Together these used 2.1 vCPU-hours."]}}